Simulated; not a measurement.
{"formula": "MgTaNbO6", "space_group": "P-31c", "property": "elastic stiffness", "method": {"name": "r²SCAN, from the stresses under strains of about 1% with the atoms relaxed, at 0 K", "program": "dft", "known_error": "In our tests of r²SCAN on semiconductors and insulators without moments, the bulk modulus was typically 6% from the measured one (167 crystals), and the shear modulus 4%, mostly too high (57)."}, "notes": ["The constants are the independent ones, in Voigt's notation, with x along a and y in the plane of a and b.", "The first three moduli are a polycrystal's, as Hill's means of Reuss's and Voigt's bounds, and they give the sound speeds and the Debye temperature. The hydrostatic bulk modulus is a single crystal's, in the limit of zero pressure. The minimum conductivity is Cahill's estimate of what vibrations alone would carry in the same solid fully disordered, at high temperature, and isn't the crystal's.", "An elastically stable crystal can still have unstable vibrations.", "The values leave out spin–orbit coupling.", "The remaining notes are on the crystal's structure and ground state.", "In a wide-gap oxide of Ti, V, Nb, Ta, Mo or W, the gap in r²SCAN is typically 0 to 15% below the measured edge of absorption, by our tests."], "caution": "The crystal's structure or ground state is in some doubt; see the notes after the results.", "structure": {"cell": {"a": 5.186, "c": 8.999}, "sites": [["Mg", "2b", 0, 0, 0], ["Ta", "2c", "1/3", "2/3", 0.25], ["Nb", "2d", "2/3", "1/3", 0.25], ["O", "12i", 0.0005, 0.3507, 0.1332]], "relaxed_in": "r²SCAN", "starting_structure": "a calculated one from the Alexandria database"}, "values": {"bulk_modulus_GPa": 137, "shear_modulus_GPa": 69.7, "young_modulus_GPa": 179, "poisson_ratio": 0.28, "elastically_stable": true, "elastic_constants_GPa": {"C11": 320, "C12": 150, "C13": 61.8, "C33": 160, "C44": 53.2, "C15": -10.0}, "density_g_per_cm3": 6.25, "hydrostatic_bulk_modulus_GPa": 125, "bulk_modulus_bounds_GPa": [125, 150], "shear_modulus_bounds_GPa": [66.0, 73.5], "universal_anisotropy_index": 0.77, "bulk_over_shear_modulus": 1.97, "young_moduli_along_x_y_z_GPa": [239, 239, 144], "linear_compressibilities_along_x_y_z_per_TPa": [1.45, 1.45, 5.12], "longitudinal_sound_speed_km_per_s": 6.07, "transverse_sound_speed_km_per_s": 3.34, "mean_sound_speed_km_per_s": 3.72, "debye_temperature_K": 489, "minimum_lattice_thermal_conductivity_W_per_m_K": 1.4}, "ground_state": {"method": "r²SCAN", "program": "dft", "energy_above_hull_meV_per_atom": 99, "magnetic_order": "none"}, "notes_on_the_results": {"notes": ["The remaining notes are on the crystal's structure and ground state.", "Another structure of this formula, one built by analogy with a form of MnTaNbO₆, in space group P2_12_12, lies 99 meV per atom below the crystal."]}, "run_times": {"this_property": ["r²SCAN relaxation in a fixed cell for the elastic constants, 5 runs (18 atoms, 144 k-points): from 8 s (2 steps) to 29 s (7 steps) on 16 vCPUs (Intel Xeon), summing to 1.8 min."]}}